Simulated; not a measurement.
{"formula": "Mg5SeS4", "space_group": "I4/mmm", "property": "point defect", "of": {"defect": "F on Se's site"}, "method": {"name": "HSE06 supercell at one k-point, with the atoms held where r²SCAN left them after a search in PBEsol, and corrected for its size", "program": "VASP 6.6.1, with our DFT code for the band gap and the permittivities, and pydefect 0.10.1 for the correction", "known_error": "Twenty donors' levels were 0.13 eV from measured ones on average, but the eight deeper than 0.1 eV were 0.3 off and the worst 1.2."}, "notes": ["Charges from +1 to −1 were calculated, in a supercell of 90 atoms whose images lie 11.2 Å apart. There, at one mean-value k-point, away from Γ, VASP relaxed twelve defect structures with PBEsol, and then, with r²SCAN, the best at each charge that the defect held. A relaxation stops, often at its first step in the second functional, once it is predicted to gain under 4 meV more in the first or 8 meV in the second, and that gain is counted. One that runs out of steps may have up to 50 meV left. The size correction (after Kumagai and Oba) uses a static permittivity of 15.5 to 15.9 by axis.", "Only the nearest neighbours are listed, so longer bonds may be left out.", "The remaining notes are on the crystal's structure and ground state.", "The gap in r²SCAN is typically 20 to 30% too narrow, by our tests."], "caution": "Some of these results are doubtful; see the notes after them.", "values": {"host_band_gap_eV": 3.51, "stable_charges": null, "transition_levels": [{"charges": "+1/-1", "above_valence_band_eV": null, "below_conduction_band_eV": null}]}, "structure": {"cell": {"a": 3.722, "c": 26.274}, "sites": [["Mg", "2a", 0, 0, 0], ["Mg", "4e", 0, 0, 0.2003], ["Mg", "4e", 0, 0, 0.3964], ["Se", "2b", 0, 0, 0.5], ["S", "4e", 0, 0, 0.1018], ["S", "4e", 0, 0, 0.2989]], "relaxed_in": "r²SCAN", "starting_structure": "a calculated one from the Alexandria database"}, "ground_state": {"method": "r²SCAN", "program": "our DFT code", "energy_above_hull_meV_per_atom": 13, "magnetic_order": "none"}, "notes_on_the_results": {"notes": ["VASP then ran HSE06 on two of the defect's structures and on the perfect cell, with the atoms held. Those are the states that were stable in r²SCAN or might become so, and the hybrid hasn't tested any other charge. The valence-band top is the perfect cell's highest level, moved by r²SCAN's step from its k-point to the true top, and the gap of 3.5 eV is HSE06's by our DFT code.", "As the Fermi level rises through the gap, the defect's charge seems to go from +1 to −1. (+1/−1) isn't settled: at a charge of 0, the search for a trapped electron found only one that has at most a quarter of its orbital on any one atom, and whose depth this method can't give. Whatever that state's energy, the charges +1 and −1 cross 3.24 eV above the valence-band top and 0.27 eV below the conduction-band bottom, so the donor level is at least that deep. The charge of −1 may not be stable at all, since the state at a charge of 0 may lie lower.", "Counting from the valence-band top, the study from r²SCAN's energies, in the same gap, has (+1/−1) unsettled at 3.36 eV. Not all of that study's levels are settled.", "At a charge of +1, it has 3 Mg at 2.13 to 2.26 Å, where Se had 6 Mg at 2.63 to 2.72 Å (of which 3 Mg are now 3.20 to 3.36 Å away), and lies 0.7 Å off the site. At a charge of −1, it has 3 Mg at 1.99 to 2.07 Å, where Se had 6 Mg at 2.63 to 2.72 Å (of which 3 Mg are now 3.12 to 3.48 Å away), and lies 1.1 Å off the site.", "HSE06 often makes so wide a gap too narrow, by a few tenths of an eV or, in the widest, by over 2 eV, so levels may lie further from one edge or both than is given, and one just inside the true gap may be missed."]}, "run_times": {"this_property": ["Our DFT code, r²SCAN single point (10 atoms, 49 k-points): 6 s on 4 vCPUs (AMD EPYC).", "Our DFT code, HSE06 single point with band energies (10 atoms, 25 k-points, bands at 4 k-points): 22 s on 16 vCPUs (AMD EPYC).", "Our DFT code, r²SCAN single point with band energies (10 atoms, 144 k-points, bands at 4 k-points): 6 s on 4 vCPUs (AMD EPYC).", "Our DFT code, r²SCAN DFPT Γ-point phonons, permittivity and Born charges with their ground state (10 atoms, 49 k-points, further k-points of its own for the field's response): 23 s on 16 vCPUs (Intel Xeon).", "pydefect, finite-size charge corrections, 24 runs: 2 to 6 s each on 4 vCPUs (AMD EPYC), summing to 85 s.", "Its runs, timed or not, include those on the perfect crystal, and the semilocal search for the defect's structures."]}}